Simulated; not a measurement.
{"formula": "Ag4SnF10", "space_group": "I4/m", "property": "band gap", "method": {"name": "HSE06, without phonons or spin–orbit coupling", "program": "dft", "known_error": "We have no test on such magnets, and in our tests on 44 magnetic insulators of 3d metals HSE06 missed the measured gap by 0.7 eV on average."}, "notes": ["The least direct gap is taken within one spin.", "HSE06 with spin–orbit coupling isn't set up here for magnets.", "Spin–orbit coupling, which is left out, may change this gap.", "Coordinates of k are in the reciprocal axes of the conventional cell.", "The remaining notes are on the crystal's structure and ground state.", "Without a U, r²SCAN can turn an insulating oxide or halide with moments into a metal.", "r²SCAN can give a metal moments that are too large, or that the real one lacks, and can choose the wrong order."], "caution": "The crystal's structure or ground state is in some doubt; see the notes after the results.", "structure": {"cell": {"a": 8.589, "c": 5.395}, "sites": [["Ag", "8h", 0.1978, 0.4134, 0], ["Sn", "2a", 0, 0, 0], ["F", "4d", 0, 0.5, 0.25], ["F", "16i", 0.1147, 0.1645, 0.2258]], "relaxed_in": "r²SCAN", "starting_structure": "a calculated one from the Alexandria database"}, "values": {"band_gap_eV": 0.31, "gap_type": "indirect", "valence_top_at": "zone-boundary point k = (0.5, 0.5, 0)", "conduction_bottom_at": "zone-boundary point k = (0.5, 0.5, 0.5)", "least_direct_gap_eV": 0.5, "least_direct_gap_at": "zone-boundary point k = (0.5, 0.5, 0)", "band_gap_with_spin_orbit_eV": null, "sizes_of_the_largest_moments_within_atomic_spheres_μB": {"Ag": 0.35, "F": 0.19}}, "ground_state": {"method": "r²SCAN", "program": "dft", "energy_above_hull_meV_per_atom": 69, "band_gap_eV": 0.0, "band_gap_with_spin_orbit_eV": 0.0, "magnetic_order": "ferromagnetic", "kind_of_order_is_decided_in_this_method": false}, "notes_on_the_results": {"notes": ["Both edges belong to the minority spin.", "The remaining notes are on the crystal's structure and ground state.", "The magnetic order is undecided, since the lowest states are too close to rank with confidence.", "The ground state's Fermi level lies about 0.2 eV below a gap of about 1.6 eV, with 2 holes between them for every 15 atoms."]}, "run_times": {"this_property": ["HSE06 single point with band energies, 3 runs (15 atoms, 5×5×5 k-mesh, bands at 6 k-points, spin-polarised): 77 to 95 s each on 16 vCPUs (AMD EPYC), summing to 4.4 min.", "PBEsol+U single point, 2 runs (15 atoms, 3×3×3 k-mesh, spin-polarised): 8 to 9 s each on 4 vCPUs (AMD EPYC).", "PBEsol+U search for the lowest filling of the orbitals (15 atoms, 3×3×3 k-mesh, spin-polarised, light settings): 11 s on 4 vCPUs (AMD EPYC).", "Together these used 72 vCPU-minutes."]}}